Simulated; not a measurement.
{"formula": "Y3Co4Ga2", "space_group": "C2/m", "property": "magnetic ground state among collinear orders", "method": {"name": "r²SCAN", "program": "dft", "known_error": "On metals of V to Ni other than oxides and halides in our tests, it told rightly whether a magnet has a net moment or is an antiferromagnet in 82 of 96, made strong magnets' net moments 14% too large on average, and gave moments to 13 of 22 that have no magnetic order. Its competing phases and elements may have used any of our builds. Put on one zero, their energies agreed within 0.13 meV per atom in nine of ten, but about one magnetic run in fifty ended in another state."}, "notes": ["The moments are spins alone, and a site's is that within a sphere whose radius is about 0.4 of its atom's shortest bond.", "A label such as Y1 counts that element's sites, in the structure's order.", "Moments that are too large can reverse the polarisation's sign, as they do in iron.", "r²SCAN puts the magnetic metals Cr, Fe and Co too low in energy beside many of their compounds, so one that has been made can seem unstable, most of all where that element is among its competing phases.", "In our tests r²SCAN made most magnetic metals' net moments too large, a few by over half. A weak moment can be several times too large, and even a large one may not be real."], "caution": "Some of these results are doubtful; see the notes after them.", "structure": {"cell": {"a": 10.064, "b": 4.17, "c": 8.02, "beta": 102.08}, "sites": [["Y", "2a", 0, 0, 0], ["Y", "4i", 0.3762, 0, 0.6189], ["Co", "4i", 0.082, 0, 0.6294], ["Co", "4i", 0.2449, 0, 0.9215], ["Ga", "4i", 0.3211, 0, 0.2297]], "relaxed_in": "r²SCAN", "starting_structure": "a calculated one from the Open Quantum Materials Database"}, "values": {"magnetic_order": "ferromagnetic", "kind_of_order_is_decided_in_this_method": true, "net_moment_μB_per_formula_unit": 5.48, "magnetisation_T": 0.39, "site_moments_μB": {"Y1": -0.07, "Y2": -0.1, "Co1": 1.53, "Co2": 1.67}, "spin_polarisation_at_fermi_level_percent": -16, "list_of_orders": [{"order": "parallel spins", "energy_meV_per_magnetic_atom": 0}, {"order": "spins opposed in none of the Co1–Co1 pairs at 2.37 Å, none of the Co2–Co2 pairs at 2.43 Å, none of the Co1–Co2 pairs at 2.56 Å, half of the Co1–Co1 pairs at 4.80 Å and all of the Co2–Co2 pairs at 5.02 Å", "energy_meV_per_magnetic_atom": 26}, {"order": "spins opposed in none of the Co1–Co1 pairs at 2.37 Å, all of the Co2–Co2 pairs at 2.43 Å, none of the Co1–Co2 pairs at 2.56 Å, none of the Co1–Co1 pairs at 4.80 Å and all of the Co2–Co2 pairs at 5.02 Å", "energy_meV_per_magnetic_atom": 69}, {"order": "spins opposed in all of the Co1–Co1 pairs at 2.37 Å, none of the Co2–Co2 pairs at 2.43 Å, none of the Co1–Co2 pairs at 2.56 Å, half of the Co1–Co1 pairs at 4.80 Å and all of the Co2–Co2 pairs at 5.02 Å", "energy_meV_per_magnetic_atom": 116}]}, "ground_state": {"method": "r²SCAN", "program": "dft", "energy_above_hull_meV_per_atom": 94}, "notes_on_the_results": {"notes": ["By their coarse meshes of k-points, the list's energies can be several meV off.", "The polarisation is averaged over about 0.1 eV, and is negative since it favours the minority spin.", "This is the lowest state found from 24 collinear starts. The list's distances and energies, per Co, are from rougher runs with fewer k-points, on the structure relaxed from parallel spins. With the two compared states relaxed and with the full k-points, the best other state (spins opposed in none of the Co1–Co1 pairs at 2.37 Å, all of Co2–Co2 at 2.43 Å, none of Co1–Co2 at 2.56 Å, none of Co1–Co1 at 4.80 Å and all of Co2–Co2 at 5.02 Å) lies 22 meV per Co higher. The list leaves out further states, from +72 up.", "The best other state, which lay at +69 meV per Co in the rougher runs, has relaxed into a structure that differs from the ground state's by a strain of up to 3.8% and shifts of up to 0.15 Å. A start with parallel spins that is relaxed from there reaches no clearly lower form."]}}